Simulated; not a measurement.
{"series": "XPS shifts: pairs of H in oxygen vacancies in amorphous In–Ga–Zn oxide (In:Ga:Zn = 1:2:1)", "what_changes": "the site", "about": "These values are gathered from the members' own records, and the series may have further members that aren't given here. A pair of members is compared in the methods that have both. The methods disagree on it if two put it in opposite orders, each by more than any stated margin, and it's otherwise too close to tell if one is within that margin. Signs are counted likewise. A percentage is null where the mean size is within the margin. Agreement between methods doesn't show that they're right.", "quantities": [{"quantity": "the change from the perfect film in the mean initial-state shift of the O within 4 Å of the defect at charge 0, in eV", "methods_and_checks": ["Plane-wave PAW DFT in VASP 6.6.1, with the potentials In_d, Ga_d_GW, Zn, O and H, at 450 eV, in a periodic amorphous cell of about 72 metal atoms, made self-consistent at the one k-point (¼, ¼, ¼). Each run begins with a rough one in PBEsol, which in a charged cell gives a BRMIX warning, as it starts from neutral atoms. Every run is a single point at a structure that r²SCAN relaxed in our DFT code, in a cell that a learned potential had quenched. A defect's structure is a minimum from a search about one site. It needn't be the lowest there, nor its charge the stable one. The cell has one defect for about 100 O, and a uniform background cancels any charge. Its O are matched to the perfect film's by the least movement, which also names any vacant site, and a distance from the defect is from the nearest of that site and its H. r²SCAN and LAK are meta-GGAs, and HSE06 is a screened hybrid. A shift is a core electron's binding energy, as XPS sees it, less its element's mean in the perfect cell. An initial-state shift has no hole, and is that of the depth of r²SCAN's 1s level, for the metals too. A shift with the hole comes from the cost in total energy of taking an electron from one atom's O 1s, In 3d, Ga 2p or Zn 2p shell and out of the cell, while the valence electrons relax, without spin, and the atoms and the other core electrons are held. That cost less the 1s level's depth is set against its mean over eight O, or two atoms of that metal, drawn at random from the perfect cell, and the difference is added to the initial-state shift. A defect's cell is aligned with the perfect one on the levels of the half of the atoms that lie furthest from the defect. The atoms described are any hydroxyl's O, the nearest metal to any H on metal and, where electrons are trapped, the nearby metal or pair of metals whose spheres gain most s electrons in r²SCAN. Beside an H, those must also match the metals that hold the electrons in our DFT code. If that leaves no O or no metal, the most changed one is added, which is that within 4 Å whose 1s level the defect moves most, up or down. In, Ga and Zn count as bonded to O within 2.65, 2.35 and 2.5 Å, and to H within 2.45, 2.2 and 2.25, and H to O within 1.3. An initial-state shift can have the wrong sign beside a defect: in our first 450 or so defects, r²SCAN's hole added 0.4 to 1.0 eV at a hydroxyl, and took 0.3 to 1.0 eV from a metal with trapped electrons, 0.2 ± 0.1 from a hydride's metal and 0.1 ± 0.2 from an O beside a vacancy. Beside a charged defect that was alone, with no free carriers, the shifts would be roughly 0.2 eV higher for each positive charge and lower for each negative one, which can be 100% of them, and that isn't added. The few drawn atoms leave the zero of the shifts with a hole unsure by about 0.04 eV, or 8% of a shift of 0.5 eV. In five defects' cells, a cutoff of 600 eV or four k-points moved r²SCAN's shifts by at most 0.01 eV, or 2% of their mean size. Between gases, such shifts were within about 5% of those of PySCF with all electrons, though each metal had only two or three gases. No larger cell was tried, and no second code has repeated a film. Against hydroxyls' measured O 1s shifts in eight crystalline hydroxides and oxyhydroxides, r²SCAN's were 14% (0.16 eV) off on average, mostly too small, which passes our bar of 25%. LAK's and HSE06's were 12% off. In amorphous InGaZnO₄, ZnGa₂O₄ and ZnAl₂O₄, seven separations of O 1s from a metal's line, less the same in that metal's own oxide, were 92% (0.23 eV) off in r²SCAN, which misses that bar, though the sources themselves scatter by 0.1 to 0.3 eV. The shifts of metal–metal bonds in GaSe and InSe had the right sign and were 33% too small, but are too few for a test. No shift at a vacancy or a hydride was checked."], "members": [{"member": "cell 1, site 132", "r²SCAN": 0.02}, {"member": "cell 2, site 126", "r²SCAN": 0.07}, {"member": "cell 3, site 150", "note": "Its form leaves a lasting rearrangement of the film.", "r²SCAN": -0.06}, {"member": "cell 4, site 90", "note": "Its form leaves a lasting rearrangement of the film.", "r²SCAN": 0.08}, {"member": "cell 5, site 157", "r²SCAN": 0.0}, {"member": "cell 6, site 161", "r²SCAN": -0.04}, {"member": "cell 7, site 159", "note": "Its form leaves a lasting rearrangement of the film.", "r²SCAN": -0.05}, {"member": "cell 8, site 113", "r²SCAN": 0.02}]}, {"quantity": "the change from the perfect film in the number of the cell's O with an initial-state shift of over +0.8 eV at charge 0", "methods_and_checks": ["Plane-wave PAW DFT in VASP 6.6.1, with the potentials In_d, Ga_d_GW, Zn, O and H, at 450 eV, in a periodic amorphous cell of about 72 metal atoms, made self-consistent at the one k-point (¼, ¼, ¼). Each run begins with a rough one in PBEsol, which in a charged cell gives a BRMIX warning, as it starts from neutral atoms. Every run is a single point at a structure that r²SCAN relaxed in our DFT code, in a cell that a learned potential had quenched. A defect's structure is a minimum from a search about one site. It needn't be the lowest there, nor its charge the stable one. The cell has one defect for about 100 O, and a uniform background cancels any charge. Its O are matched to the perfect film's by the least movement, which also names any vacant site, and a distance from the defect is from the nearest of that site and its H. r²SCAN and LAK are meta-GGAs, and HSE06 is a screened hybrid. A shift is a core electron's binding energy, as XPS sees it, less its element's mean in the perfect cell. An initial-state shift has no hole, and is that of the depth of r²SCAN's 1s level, for the metals too. A shift with the hole comes from the cost in total energy of taking an electron from one atom's O 1s, In 3d, Ga 2p or Zn 2p shell and out of the cell, while the valence electrons relax, without spin, and the atoms and the other core electrons are held. That cost less the 1s level's depth is set against its mean over eight O, or two atoms of that metal, drawn at random from the perfect cell, and the difference is added to the initial-state shift. A defect's cell is aligned with the perfect one on the levels of the half of the atoms that lie furthest from the defect. The atoms described are any hydroxyl's O, the nearest metal to any H on metal and, where electrons are trapped, the nearby metal or pair of metals whose spheres gain most s electrons in r²SCAN. Beside an H, those must also match the metals that hold the electrons in our DFT code. If that leaves no O or no metal, the most changed one is added, which is that within 4 Å whose 1s level the defect moves most, up or down. In, Ga and Zn count as bonded to O within 2.65, 2.35 and 2.5 Å, and to H within 2.45, 2.2 and 2.25, and H to O within 1.3. An initial-state shift can have the wrong sign beside a defect: in our first 450 or so defects, r²SCAN's hole added 0.4 to 1.0 eV at a hydroxyl, and took 0.3 to 1.0 eV from a metal with trapped electrons, 0.2 ± 0.1 from a hydride's metal and 0.1 ± 0.2 from an O beside a vacancy. Beside a charged defect that was alone, with no free carriers, the shifts would be roughly 0.2 eV higher for each positive charge and lower for each negative one, which can be 100% of them, and that isn't added. The few drawn atoms leave the zero of the shifts with a hole unsure by about 0.04 eV, or 8% of a shift of 0.5 eV. In five defects' cells, a cutoff of 600 eV or four k-points moved r²SCAN's shifts by at most 0.01 eV, or 2% of their mean size. Between gases, such shifts were within about 5% of those of PySCF with all electrons, though each metal had only two or three gases. No larger cell was tried, and no second code has repeated a film. Against hydroxyls' measured O 1s shifts in eight crystalline hydroxides and oxyhydroxides, r²SCAN's were 14% (0.16 eV) off on average, mostly too small, which passes our bar of 25%. LAK's and HSE06's were 12% off. In amorphous InGaZnO₄, ZnGa₂O₄ and ZnAl₂O₄, seven separations of O 1s from a metal's line, less the same in that metal's own oxide, were 92% (0.23 eV) off in r²SCAN, which misses that bar, though the sources themselves scatter by 0.1 to 0.3 eV. The shifts of metal–metal bonds in GaSe and InSe had the right sign and were 33% too small, but are too few for a test. No shift at a vacancy or a hydride was checked."], "members": [{"member": "cell 1, site 132", "r²SCAN": 1.0}, {"member": "cell 2, site 126", "r²SCAN": 0.0}, {"member": "cell 3, site 150", "note": "Its form leaves a lasting rearrangement of the film.", "r²SCAN": 0.0}, {"member": "cell 4, site 90", "note": "Its form leaves a lasting rearrangement of the film.", "r²SCAN": 0.0}, {"member": "cell 5, site 157", "r²SCAN": -1.0}, {"member": "cell 6, site 161", "r²SCAN": 1.0}, {"member": "cell 7, site 159", "note": "Its form leaves a lasting rearrangement of the film.", "r²SCAN": -2.0}, {"member": "cell 8, site 113", "r²SCAN": 1.0}]}, {"quantity": "the change from the perfect film in the mean initial-state shift of the O other than a hydroxyl's within 4 Å of the defect at charge +2, in eV", "methods_and_checks": ["Plane-wave PAW DFT in VASP 6.6.1, with the potentials In_d, Ga_d_GW, Zn, O and H, at 450 eV, in a periodic amorphous cell of about 72 metal atoms, made self-consistent at the one k-point (¼, ¼, ¼). Each run begins with a rough one in PBEsol, which in a charged cell gives a BRMIX warning, as it starts from neutral atoms. Every run is a single point at a structure that r²SCAN relaxed in our DFT code, in a cell that a learned potential had quenched. A defect's structure is a minimum from a search about one site. It needn't be the lowest there, nor its charge the stable one. The cell has one defect for about 100 O, and a uniform background cancels any charge. Its O are matched to the perfect film's by the least movement, which also names any vacant site, and a distance from the defect is from the nearest of that site and its H. r²SCAN and LAK are meta-GGAs, and HSE06 is a screened hybrid. A shift is a core electron's binding energy, as XPS sees it, less its element's mean in the perfect cell. An initial-state shift has no hole, and is that of the depth of r²SCAN's 1s level, for the metals too. A shift with the hole comes from the cost in total energy of taking an electron from one atom's O 1s, In 3d, Ga 2p or Zn 2p shell and out of the cell, while the valence electrons relax, without spin, and the atoms and the other core electrons are held. That cost less the 1s level's depth is set against its mean over eight O, or two atoms of that metal, drawn at random from the perfect cell, and the difference is added to the initial-state shift. A defect's cell is aligned with the perfect one on the levels of the half of the atoms that lie furthest from the defect. The atoms described are any hydroxyl's O, the nearest metal to any H on metal and, where electrons are trapped, the nearby metal or pair of metals whose spheres gain most s electrons in r²SCAN. Beside an H, those must also match the metals that hold the electrons in our DFT code. If that leaves no O or no metal, the most changed one is added, which is that within 4 Å whose 1s level the defect moves most, up or down. In, Ga and Zn count as bonded to O within 2.65, 2.35 and 2.5 Å, and to H within 2.45, 2.2 and 2.25, and H to O within 1.3. An initial-state shift can have the wrong sign beside a defect: in our first 450 or so defects, r²SCAN's hole added 0.4 to 1.0 eV at a hydroxyl, and took 0.3 to 1.0 eV from a metal with trapped electrons, 0.2 ± 0.1 from a hydride's metal and 0.1 ± 0.2 from an O beside a vacancy. Beside a charged defect that was alone, with no free carriers, the shifts would be roughly 0.2 eV higher for each positive charge and lower for each negative one, which can be 100% of them, and that isn't added. The few drawn atoms leave the zero of the shifts with a hole unsure by about 0.04 eV, or 8% of a shift of 0.5 eV. In five defects' cells, a cutoff of 600 eV or four k-points moved r²SCAN's shifts by at most 0.01 eV, or 2% of their mean size. Between gases, such shifts were within about 5% of those of PySCF with all electrons, though each metal had only two or three gases. No larger cell was tried, and no second code has repeated a film. Against hydroxyls' measured O 1s shifts in eight crystalline hydroxides and oxyhydroxides, r²SCAN's were 14% (0.16 eV) off on average, mostly too small, which passes our bar of 25%. LAK's and HSE06's were 12% off. In amorphous InGaZnO₄, ZnGa₂O₄ and ZnAl₂O₄, seven separations of O 1s from a metal's line, less the same in that metal's own oxide, were 92% (0.23 eV) off in r²SCAN, which misses that bar, though the sources themselves scatter by 0.1 to 0.3 eV. The shifts of metal–metal bonds in GaSe and InSe had the right sign and were 33% too small, but are too few for a test. No shift at a vacancy or a hydride was checked."], "members": [{"member": "cell 1, site 132", "r²SCAN": 0.07}, {"member": "cell 2, site 126", "r²SCAN": 0.13}, {"member": "cell 3, site 150", "note": "Its form leaves a lasting rearrangement of the film.", "r²SCAN": 0.13}, {"member": "cell 4, site 90", "r²SCAN": 0.36}, {"member": "cell 5, site 157", "r²SCAN": 0.23}, {"member": "cell 6, site 161", "r²SCAN": 0.19}, {"member": "cell 7, site 159", "r²SCAN": 0.18}, {"member": "cell 8, site 113", "note": "Its form leaves a lasting rearrangement of the film.", "r²SCAN": 0.22}]}, {"quantity": "the change from the perfect film in the number of the cell's O other than a hydroxyl's with an initial-state shift of over +0.8 eV at charge +2", "methods_and_checks": ["Plane-wave PAW DFT in VASP 6.6.1, with the potentials In_d, Ga_d_GW, Zn, O and H, at 450 eV, in a periodic amorphous cell of about 72 metal atoms, made self-consistent at the one k-point (¼, ¼, ¼). Each run begins with a rough one in PBEsol, which in a charged cell gives a BRMIX warning, as it starts from neutral atoms. Every run is a single point at a structure that r²SCAN relaxed in our DFT code, in a cell that a learned potential had quenched. A defect's structure is a minimum from a search about one site. It needn't be the lowest there, nor its charge the stable one. The cell has one defect for about 100 O, and a uniform background cancels any charge. Its O are matched to the perfect film's by the least movement, which also names any vacant site, and a distance from the defect is from the nearest of that site and its H. r²SCAN and LAK are meta-GGAs, and HSE06 is a screened hybrid. A shift is a core electron's binding energy, as XPS sees it, less its element's mean in the perfect cell. An initial-state shift has no hole, and is that of the depth of r²SCAN's 1s level, for the metals too. A shift with the hole comes from the cost in total energy of taking an electron from one atom's O 1s, In 3d, Ga 2p or Zn 2p shell and out of the cell, while the valence electrons relax, without spin, and the atoms and the other core electrons are held. That cost less the 1s level's depth is set against its mean over eight O, or two atoms of that metal, drawn at random from the perfect cell, and the difference is added to the initial-state shift. A defect's cell is aligned with the perfect one on the levels of the half of the atoms that lie furthest from the defect. The atoms described are any hydroxyl's O, the nearest metal to any H on metal and, where electrons are trapped, the nearby metal or pair of metals whose spheres gain most s electrons in r²SCAN. Beside an H, those must also match the metals that hold the electrons in our DFT code. If that leaves no O or no metal, the most changed one is added, which is that within 4 Å whose 1s level the defect moves most, up or down. In, Ga and Zn count as bonded to O within 2.65, 2.35 and 2.5 Å, and to H within 2.45, 2.2 and 2.25, and H to O within 1.3. An initial-state shift can have the wrong sign beside a defect: in our first 450 or so defects, r²SCAN's hole added 0.4 to 1.0 eV at a hydroxyl, and took 0.3 to 1.0 eV from a metal with trapped electrons, 0.2 ± 0.1 from a hydride's metal and 0.1 ± 0.2 from an O beside a vacancy. Beside a charged defect that was alone, with no free carriers, the shifts would be roughly 0.2 eV higher for each positive charge and lower for each negative one, which can be 100% of them, and that isn't added. The few drawn atoms leave the zero of the shifts with a hole unsure by about 0.04 eV, or 8% of a shift of 0.5 eV. In five defects' cells, a cutoff of 600 eV or four k-points moved r²SCAN's shifts by at most 0.01 eV, or 2% of their mean size. Between gases, such shifts were within about 5% of those of PySCF with all electrons, though each metal had only two or three gases. No larger cell was tried, and no second code has repeated a film. Against hydroxyls' measured O 1s shifts in eight crystalline hydroxides and oxyhydroxides, r²SCAN's were 14% (0.16 eV) off on average, mostly too small, which passes our bar of 25%. LAK's and HSE06's were 12% off. In amorphous InGaZnO₄, ZnGa₂O₄ and ZnAl₂O₄, seven separations of O 1s from a metal's line, less the same in that metal's own oxide, were 92% (0.23 eV) off in r²SCAN, which misses that bar, though the sources themselves scatter by 0.1 to 0.3 eV. The shifts of metal–metal bonds in GaSe and InSe had the right sign and were 33% too small, but are too few for a test. No shift at a vacancy or a hydride was checked."], "members": [{"member": "cell 1, site 132", "r²SCAN": 0.0}, {"member": "cell 2, site 126", "r²SCAN": 0.0}, {"member": "cell 3, site 150", "note": "Its form leaves a lasting rearrangement of the film.", "r²SCAN": 2.0}, {"member": "cell 4, site 90", "r²SCAN": 1.0}, {"member": "cell 5, site 157", "r²SCAN": 3.0}, {"member": "cell 6, site 161", "r²SCAN": 3.0}, {"member": "cell 7, site 159", "r²SCAN": 1.0}, {"member": "cell 8, site 113", "note": "Its form leaves a lasting rearrangement of the film.", "r²SCAN": 2.0}]}, {"quantity": "the Ga 2p shift of the nearest metal to an H on metal at charge 0, with the hole, in eV", "methods_and_checks": ["Plane-wave PAW DFT in VASP 6.6.1, with the potentials In_d, Ga_d_GW, Zn, O and H, at 450 eV, in a periodic amorphous cell of about 72 metal atoms, made self-consistent at the one k-point (¼, ¼, ¼). Each run begins with a rough one in PBEsol, which in a charged cell gives a BRMIX warning, as it starts from neutral atoms. Every run is a single point at a structure that r²SCAN relaxed in our DFT code, in a cell that a learned potential had quenched. A defect's structure is a minimum from a search about one site. It needn't be the lowest there, nor its charge the stable one. The cell has one defect for about 100 O, and a uniform background cancels any charge. Its O are matched to the perfect film's by the least movement, which also names any vacant site, and a distance from the defect is from the nearest of that site and its H. r²SCAN and LAK are meta-GGAs, and HSE06 is a screened hybrid. A shift is a core electron's binding energy, as XPS sees it, less its element's mean in the perfect cell. An initial-state shift has no hole, and is that of the depth of r²SCAN's 1s level, for the metals too. A shift with the hole comes from the cost in total energy of taking an electron from one atom's O 1s, In 3d, Ga 2p or Zn 2p shell and out of the cell, while the valence electrons relax, without spin, and the atoms and the other core electrons are held. That cost less the 1s level's depth is set against its mean over eight O, or two atoms of that metal, drawn at random from the perfect cell, and the difference is added to the initial-state shift. A defect's cell is aligned with the perfect one on the levels of the half of the atoms that lie furthest from the defect. The atoms described are any hydroxyl's O, the nearest metal to any H on metal and, where electrons are trapped, the nearby metal or pair of metals whose spheres gain most s electrons in r²SCAN. Beside an H, those must also match the metals that hold the electrons in our DFT code. If that leaves no O or no metal, the most changed one is added, which is that within 4 Å whose 1s level the defect moves most, up or down. In, Ga and Zn count as bonded to O within 2.65, 2.35 and 2.5 Å, and to H within 2.45, 2.2 and 2.25, and H to O within 1.3. An initial-state shift can have the wrong sign beside a defect: in our first 450 or so defects, r²SCAN's hole added 0.4 to 1.0 eV at a hydroxyl, and took 0.3 to 1.0 eV from a metal with trapped electrons, 0.2 ± 0.1 from a hydride's metal and 0.1 ± 0.2 from an O beside a vacancy. Beside a charged defect that was alone, with no free carriers, the shifts would be roughly 0.2 eV higher for each positive charge and lower for each negative one, which can be 100% of them, and that isn't added. The few drawn atoms leave the zero of the shifts with a hole unsure by about 0.04 eV, or 8% of a shift of 0.5 eV. In five defects' cells, a cutoff of 600 eV or four k-points moved r²SCAN's shifts by at most 0.01 eV, or 2% of their mean size. Between gases, such shifts were within about 5% of those of PySCF with all electrons, though each metal had only two or three gases. No larger cell was tried, and no second code has repeated a film. Against hydroxyls' measured O 1s shifts in eight crystalline hydroxides and oxyhydroxides, r²SCAN's were 14% (0.16 eV) off on average, mostly too small, which passes our bar of 25%. LAK's and HSE06's were 12% off. In amorphous InGaZnO₄, ZnGa₂O₄ and ZnAl₂O₄, seven separations of O 1s from a metal's line, less the same in that metal's own oxide, were 92% (0.23 eV) off in r²SCAN, which misses that bar, though the sources themselves scatter by 0.1 to 0.3 eV. The shifts of metal–metal bonds in GaSe and InSe had the right sign and were 33% too small, but are too few for a test. No shift at a vacancy or a hydride was checked."], "members": [{"member": "cell 1, site 132, Ga 20 (3 O and 1 H)", "r²SCAN": -0.04, "LAK": -0.05, "HSE06": -0.06}, {"member": "cell 1, site 132, Ga 25 (3 O and 1 H)", "r²SCAN": -0.39, "LAK": -0.39, "HSE06": -0.44}, {"member": "cell 3, site 150, Ga 53 (4 O and 1 H)", "note": "Its form leaves a lasting rearrangement of the film.", "r²SCAN": -0.23, "LAK": -0.21, "HSE06": -0.25}, {"member": "cell 5, site 157, Ga 33 (4 O and 1 H)", "r²SCAN": -0.37, "LAK": -0.36, "HSE06": -0.39}, {"member": "cell 6, site 161, Ga 32 (4 O and 1 H)", "r²SCAN": 0.04, "LAK": 0.08, "HSE06": 0.04}, {"member": "cell 7, site 159, Ga 30 (3 O and 1 H)", "note": "Its form leaves a lasting rearrangement of the film.", "r²SCAN": 0.19, "LAK": 0.16, "HSE06": 0.18}, {"member": "cell 7, site 159, Ga 45 (4 O and 1 H)", "note": "Its form leaves a lasting rearrangement of the film.", "r²SCAN": 0.0, "LAK": -0.01, "HSE06": -0.02}, {"member": "cell 8, site 113, Ga 30 (3 O and 1 H)", "r²SCAN": 0.25, "LAK": 0.22, "HSE06": 0.28}, {"member": "cell 8, site 113, Ga 44 (3 O and 1 H)", "r²SCAN": -0.1, "LAK": -0.15, "HSE06": -0.08}], "agreement": {"margin": 0.05, "all methods": {"on_each_member's_sign": {"agree": 6, "disagree": 0, "too_close_to_tell": 3}, "on_each_pair's_order": {"agree": 32, "disagree": 0, "too_close_to_tell": 4}}, "LAK against r²SCAN": {"on_each_member's_sign": {"agree": 6, "disagree": 0, "too_close_to_tell": 3}, "on_each_pair's_order": {"agree": 33, "disagree": 0, "too_close_to_tell": 3}, "mean_difference": -0.00667, "mean_absolute_difference_as_percent_of_the_mean_size": 12.4, "mean_absolute_difference_in_changes_between_members_as_percent_of_their_mean_size": 12.3}, "HSE06 against r²SCAN": {"on_each_member's_sign": {"agree": 6, "disagree": 0, "too_close_to_tell": 3}, "on_each_pair's_order": {"agree": 32, "disagree": 0, "too_close_to_tell": 4}, "mean_difference": -0.01, "mean_absolute_difference_as_percent_of_the_mean_size": 11.8, "mean_absolute_difference_in_changes_between_members_as_percent_of_their_mean_size": 10.0}}}, {"quantity": "the Ga 2p shift of the nearest metal to an H on metal at charge +2, with the hole, in eV", "methods_and_checks": ["Plane-wave PAW DFT in VASP 6.6.1, with the potentials In_d, Ga_d_GW, Zn, O and H, at 450 eV, in a periodic amorphous cell of about 72 metal atoms, made self-consistent at the one k-point (¼, ¼, ¼). Each run begins with a rough one in PBEsol, which in a charged cell gives a BRMIX warning, as it starts from neutral atoms. Every run is a single point at a structure that r²SCAN relaxed in our DFT code, in a cell that a learned potential had quenched. A defect's structure is a minimum from a search about one site. It needn't be the lowest there, nor its charge the stable one. The cell has one defect for about 100 O, and a uniform background cancels any charge. Its O are matched to the perfect film's by the least movement, which also names any vacant site, and a distance from the defect is from the nearest of that site and its H. r²SCAN and LAK are meta-GGAs, and HSE06 is a screened hybrid. A shift is a core electron's binding energy, as XPS sees it, less its element's mean in the perfect cell. An initial-state shift has no hole, and is that of the depth of r²SCAN's 1s level, for the metals too. A shift with the hole comes from the cost in total energy of taking an electron from one atom's O 1s, In 3d, Ga 2p or Zn 2p shell and out of the cell, while the valence electrons relax, without spin, and the atoms and the other core electrons are held. That cost less the 1s level's depth is set against its mean over eight O, or two atoms of that metal, drawn at random from the perfect cell, and the difference is added to the initial-state shift. A defect's cell is aligned with the perfect one on the levels of the half of the atoms that lie furthest from the defect. The atoms described are any hydroxyl's O, the nearest metal to any H on metal and, where electrons are trapped, the nearby metal or pair of metals whose spheres gain most s electrons in r²SCAN. Beside an H, those must also match the metals that hold the electrons in our DFT code. If that leaves no O or no metal, the most changed one is added, which is that within 4 Å whose 1s level the defect moves most, up or down. In, Ga and Zn count as bonded to O within 2.65, 2.35 and 2.5 Å, and to H within 2.45, 2.2 and 2.25, and H to O within 1.3. An initial-state shift can have the wrong sign beside a defect: in our first 450 or so defects, r²SCAN's hole added 0.4 to 1.0 eV at a hydroxyl, and took 0.3 to 1.0 eV from a metal with trapped electrons, 0.2 ± 0.1 from a hydride's metal and 0.1 ± 0.2 from an O beside a vacancy. Beside a charged defect that was alone, with no free carriers, the shifts would be roughly 0.2 eV higher for each positive charge and lower for each negative one, which can be 100% of them, and that isn't added. The few drawn atoms leave the zero of the shifts with a hole unsure by about 0.04 eV, or 8% of a shift of 0.5 eV. In five defects' cells, a cutoff of 600 eV or four k-points moved r²SCAN's shifts by at most 0.01 eV, or 2% of their mean size. Between gases, such shifts were within about 5% of those of PySCF with all electrons, though each metal had only two or three gases. No larger cell was tried, and no second code has repeated a film. Against hydroxyls' measured O 1s shifts in eight crystalline hydroxides and oxyhydroxides, r²SCAN's were 14% (0.16 eV) off on average, mostly too small, which passes our bar of 25%. LAK's and HSE06's were 12% off. In amorphous InGaZnO₄, ZnGa₂O₄ and ZnAl₂O₄, seven separations of O 1s from a metal's line, less the same in that metal's own oxide, were 92% (0.23 eV) off in r²SCAN, which misses that bar, though the sources themselves scatter by 0.1 to 0.3 eV. The shifts of metal–metal bonds in GaSe and InSe had the right sign and were 33% too small, but are too few for a test. No shift at a vacancy or a hydride was checked."], "members": [{"member": "cell 1, site 132, Ga 20 (3 O and 1 H)", "r²SCAN": -0.2, "LAK": -0.19, "HSE06": -0.23}, {"member": "cell 6, site 161, Ga 32 (4 O and 1 H)", "r²SCAN": 0.13, "LAK": 0.17, "HSE06": 0.14}, {"member": "cell 7, site 159, Ga 45 (3 O and 1 H)", "r²SCAN": 0.18, "LAK": 0.15, "HSE06": 0.16}, {"member": "cell 8, site 113, Ga 30 (3 O and 1 H)", "note": "Its form leaves a lasting rearrangement of the film.", "r²SCAN": 0.04, "LAK": 0.0, "HSE06": 0.06}], "agreement": {"margin": 0.05, "all methods": {"on_each_member's_sign": {"agree": 3, "disagree": 0, "too_close_to_tell": 1}, "on_each_pair's_order": {"agree": 5, "disagree": 0, "too_close_to_tell": 1}}, "LAK against r²SCAN": {"on_each_member's_sign": {"agree": 3, "disagree": 0, "too_close_to_tell": 1}, "on_each_pair's_order": {"agree": 5, "disagree": 0, "too_close_to_tell": 1}, "mean_difference": -0.005, "mean_absolute_difference_as_percent_of_the_mean_size": 21.8, "mean_absolute_difference_in_changes_between_members_as_percent_of_their_mean_size": 22.8}, "HSE06 against r²SCAN": {"on_each_member's_sign": {"agree": 3, "disagree": 0, "too_close_to_tell": 1}, "on_each_pair's_order": {"agree": 5, "disagree": 0, "too_close_to_tell": 1}, "mean_difference": -0.005, "mean_absolute_difference_as_percent_of_the_mean_size": 14.5, "mean_absolute_difference_in_changes_between_members_as_percent_of_their_mean_size": 14.6}}}, {"quantity": "the O 1s shift of a hydroxyl's O at charge +2, with the hole, in eV", "methods_and_checks": ["Plane-wave PAW DFT in VASP 6.6.1, with the potentials In_d, Ga_d_GW, Zn, O and H, at 450 eV, in a periodic amorphous cell of about 72 metal atoms, made self-consistent at the one k-point (¼, ¼, ¼). Each run begins with a rough one in PBEsol, which in a charged cell gives a BRMIX warning, as it starts from neutral atoms. Every run is a single point at a structure that r²SCAN relaxed in our DFT code, in a cell that a learned potential had quenched. A defect's structure is a minimum from a search about one site. It needn't be the lowest there, nor its charge the stable one. The cell has one defect for about 100 O, and a uniform background cancels any charge. Its O are matched to the perfect film's by the least movement, which also names any vacant site, and a distance from the defect is from the nearest of that site and its H. r²SCAN and LAK are meta-GGAs, and HSE06 is a screened hybrid. A shift is a core electron's binding energy, as XPS sees it, less its element's mean in the perfect cell. An initial-state shift has no hole, and is that of the depth of r²SCAN's 1s level, for the metals too. A shift with the hole comes from the cost in total energy of taking an electron from one atom's O 1s, In 3d, Ga 2p or Zn 2p shell and out of the cell, while the valence electrons relax, without spin, and the atoms and the other core electrons are held. That cost less the 1s level's depth is set against its mean over eight O, or two atoms of that metal, drawn at random from the perfect cell, and the difference is added to the initial-state shift. A defect's cell is aligned with the perfect one on the levels of the half of the atoms that lie furthest from the defect. The atoms described are any hydroxyl's O, the nearest metal to any H on metal and, where electrons are trapped, the nearby metal or pair of metals whose spheres gain most s electrons in r²SCAN. Beside an H, those must also match the metals that hold the electrons in our DFT code. If that leaves no O or no metal, the most changed one is added, which is that within 4 Å whose 1s level the defect moves most, up or down. In, Ga and Zn count as bonded to O within 2.65, 2.35 and 2.5 Å, and to H within 2.45, 2.2 and 2.25, and H to O within 1.3. An initial-state shift can have the wrong sign beside a defect: in our first 450 or so defects, r²SCAN's hole added 0.4 to 1.0 eV at a hydroxyl, and took 0.3 to 1.0 eV from a metal with trapped electrons, 0.2 ± 0.1 from a hydride's metal and 0.1 ± 0.2 from an O beside a vacancy. Beside a charged defect that was alone, with no free carriers, the shifts would be roughly 0.2 eV higher for each positive charge and lower for each negative one, which can be 100% of them, and that isn't added. The few drawn atoms leave the zero of the shifts with a hole unsure by about 0.04 eV, or 8% of a shift of 0.5 eV. In five defects' cells, a cutoff of 600 eV or four k-points moved r²SCAN's shifts by at most 0.01 eV, or 2% of their mean size. Between gases, such shifts were within about 5% of those of PySCF with all electrons, though each metal had only two or three gases. No larger cell was tried, and no second code has repeated a film. Against hydroxyls' measured O 1s shifts in eight crystalline hydroxides and oxyhydroxides, r²SCAN's were 14% (0.16 eV) off on average, mostly too small, which passes our bar of 25%. LAK's and HSE06's were 12% off. In amorphous InGaZnO₄, ZnGa₂O₄ and ZnAl₂O₄, seven separations of O 1s from a metal's line, less the same in that metal's own oxide, were 92% (0.23 eV) off in r²SCAN, which misses that bar, though the sources themselves scatter by 0.1 to 0.3 eV. The shifts of metal–metal bonds in GaSe and InSe had the right sign and were 33% too small, but are too few for a test. No shift at a vacancy or a hydride was checked."], "members": [{"member": "cell 1, site 132, O 142 (Ga2)", "r²SCAN": 0.86, "LAK": 0.98, "HSE06": 0.85}, {"member": "cell 2, site 126, O 91 (In3)", "r²SCAN": 1.4, "LAK": 1.58, "HSE06": 1.42}, {"member": "cell 3, site 150, O 91 (Zn3)", "note": "Its form leaves a lasting rearrangement of the film.", "r²SCAN": 2.08, "LAK": 2.23, "HSE06": 2.1}, {"member": "cell 4, site 90, O 125 (InGa)", "r²SCAN": 1.21, "LAK": 1.31, "HSE06": 1.22}, {"member": "cell 5, site 157, O 149 (In3)", "r²SCAN": 1.87, "LAK": 2.04, "HSE06": 1.93}, {"member": "cell 6, site 161, O 143 (InGa)", "r²SCAN": 1.37, "LAK": 1.48, "HSE06": 1.4}, {"member": "cell 7, site 159, O 162 (InGaZn)", "r²SCAN": 1.85, "LAK": 1.95, "HSE06": 1.88}, {"member": "cell 8, site 113, O 157 (GaZn)", "note": "Its form leaves a lasting rearrangement of the film.", "r²SCAN": 1.14, "LAK": 1.27, "HSE06": 1.16}], "agreement": {"margin": 0.05, "all methods": {"on_each_member's_sign": {"agree": 8, "disagree": 0}, "on_each_pair's_order": {"agree": 25, "disagree": 0, "too_close_to_tell": 3}}, "LAK against r²SCAN": {"on_each_member's_sign": {"agree": 8, "disagree": 0}, "on_each_pair's_order": {"agree": 25, "disagree": 0, "too_close_to_tell": 3}, "mean_difference": 0.133, "mean_absolute_difference_as_percent_of_the_mean_size": 9.0, "mean_absolute_difference_in_changes_between_members_as_percent_of_their_mean_size": 7.4}, "HSE06 against r²SCAN": {"on_each_member's_sign": {"agree": 8, "disagree": 0}, "on_each_pair's_order": {"agree": 26, "disagree": 0, "too_close_to_tell": 2}, "mean_difference": 0.0225, "mean_absolute_difference_as_percent_of_the_mean_size": 1.7, "mean_absolute_difference_in_changes_between_members_as_percent_of_their_mean_size": 4.4}}}, {"quantity": "the O 1s shift of the most changed O within 4 Å at charge 0, with the hole, in eV", "methods_and_checks": ["Plane-wave PAW DFT in VASP 6.6.1, with the potentials In_d, Ga_d_GW, Zn, O and H, at 450 eV, in a periodic amorphous cell of about 72 metal atoms, made self-consistent at the one k-point (¼, ¼, ¼). Each run begins with a rough one in PBEsol, which in a charged cell gives a BRMIX warning, as it starts from neutral atoms. Every run is a single point at a structure that r²SCAN relaxed in our DFT code, in a cell that a learned potential had quenched. A defect's structure is a minimum from a search about one site. It needn't be the lowest there, nor its charge the stable one. The cell has one defect for about 100 O, and a uniform background cancels any charge. Its O are matched to the perfect film's by the least movement, which also names any vacant site, and a distance from the defect is from the nearest of that site and its H. r²SCAN and LAK are meta-GGAs, and HSE06 is a screened hybrid. A shift is a core electron's binding energy, as XPS sees it, less its element's mean in the perfect cell. An initial-state shift has no hole, and is that of the depth of r²SCAN's 1s level, for the metals too. A shift with the hole comes from the cost in total energy of taking an electron from one atom's O 1s, In 3d, Ga 2p or Zn 2p shell and out of the cell, while the valence electrons relax, without spin, and the atoms and the other core electrons are held. That cost less the 1s level's depth is set against its mean over eight O, or two atoms of that metal, drawn at random from the perfect cell, and the difference is added to the initial-state shift. A defect's cell is aligned with the perfect one on the levels of the half of the atoms that lie furthest from the defect. The atoms described are any hydroxyl's O, the nearest metal to any H on metal and, where electrons are trapped, the nearby metal or pair of metals whose spheres gain most s electrons in r²SCAN. Beside an H, those must also match the metals that hold the electrons in our DFT code. If that leaves no O or no metal, the most changed one is added, which is that within 4 Å whose 1s level the defect moves most, up or down. In, Ga and Zn count as bonded to O within 2.65, 2.35 and 2.5 Å, and to H within 2.45, 2.2 and 2.25, and H to O within 1.3. An initial-state shift can have the wrong sign beside a defect: in our first 450 or so defects, r²SCAN's hole added 0.4 to 1.0 eV at a hydroxyl, and took 0.3 to 1.0 eV from a metal with trapped electrons, 0.2 ± 0.1 from a hydride's metal and 0.1 ± 0.2 from an O beside a vacancy. Beside a charged defect that was alone, with no free carriers, the shifts would be roughly 0.2 eV higher for each positive charge and lower for each negative one, which can be 100% of them, and that isn't added. The few drawn atoms leave the zero of the shifts with a hole unsure by about 0.04 eV, or 8% of a shift of 0.5 eV. In five defects' cells, a cutoff of 600 eV or four k-points moved r²SCAN's shifts by at most 0.01 eV, or 2% of their mean size. Between gases, such shifts were within about 5% of those of PySCF with all electrons, though each metal had only two or three gases. No larger cell was tried, and no second code has repeated a film. Against hydroxyls' measured O 1s shifts in eight crystalline hydroxides and oxyhydroxides, r²SCAN's were 14% (0.16 eV) off on average, mostly too small, which passes our bar of 25%. LAK's and HSE06's were 12% off. In amorphous InGaZnO₄, ZnGa₂O₄ and ZnAl₂O₄, seven separations of O 1s from a metal's line, less the same in that metal's own oxide, were 92% (0.23 eV) off in r²SCAN, which misses that bar, though the sources themselves scatter by 0.1 to 0.3 eV. The shifts of metal–metal bonds in GaSe and InSe had the right sign and were 33% too small, but are too few for a test. No shift at a vacancy or a hydride was checked."], "members": [{"member": "cell 1, site 132, O 72 (Ga2Zn)", "r²SCAN": -0.45, "LAK": -0.45, "HSE06": -0.49}, {"member": "cell 2, site 126, O 83 (In2Ga2)", "r²SCAN": -0.03, "LAK": 0.0, "HSE06": -0.04}, {"member": "cell 3, site 150, O 150 (In2Zn2)", "note": "Its form leaves a lasting rearrangement of the film.", "r²SCAN": -0.78, "LAK": -0.83, "HSE06": -0.84}, {"member": "cell 4, site 90, O 118 (InGa2)", "note": "Its form leaves a lasting rearrangement of the film.", "r²SCAN": -0.77, "LAK": -0.79, "HSE06": -0.8}, {"member": "cell 5, site 157, O 74 (InGaZn)", "r²SCAN": -0.59, "LAK": -0.6, "HSE06": -0.61}, {"member": "cell 6, site 161, O 92 (InGa2)", "r²SCAN": 0.08, "LAK": 0.08, "HSE06": 0.09}, {"member": "cell 7, site 159, O 161 (Ga2Zn)", "note": "Its form leaves a lasting rearrangement of the film.", "r²SCAN": -0.42, "LAK": -0.43, "HSE06": -0.45}, {"member": "cell 8, site 113, O 138 (Ga3)", "r²SCAN": 0.27, "LAK": 0.27, "HSE06": 0.29}], "agreement": {"margin": 0.05, "all methods": {"on_each_member's_sign": {"agree": 7, "disagree": 0, "too_close_to_tell": 1}, "on_each_pair's_order": {"agree": 26, "disagree": 0, "too_close_to_tell": 2}}, "LAK against r²SCAN": {"on_each_member's_sign": {"agree": 7, "disagree": 0, "too_close_to_tell": 1}, "on_each_pair's_order": {"agree": 26, "disagree": 0, "too_close_to_tell": 2}, "mean_difference": -0.0075, "mean_absolute_difference_as_percent_of_the_mean_size": 3.5, "mean_absolute_difference_in_changes_between_members_as_percent_of_their_mean_size": 5.3}, "HSE06 against r²SCAN": {"on_each_member's_sign": {"agree": 7, "disagree": 0, "too_close_to_tell": 1}, "on_each_pair's_order": {"agree": 26, "disagree": 0, "too_close_to_tell": 2}, "mean_difference": -0.02, "mean_absolute_difference_as_percent_of_the_mean_size": 6.5, "mean_absolute_difference_in_changes_between_members_as_percent_of_their_mean_size": 6.6}}}, {"quantity": "the In 3d shift of the nearest metal to an H on metal at charge 0, with the hole, in eV", "methods_and_checks": ["Plane-wave PAW DFT in VASP 6.6.1, with the potentials In_d, Ga_d_GW, Zn, O and H, at 450 eV, in a periodic amorphous cell of about 72 metal atoms, made self-consistent at the one k-point (¼, ¼, ¼). Each run begins with a rough one in PBEsol, which in a charged cell gives a BRMIX warning, as it starts from neutral atoms. Every run is a single point at a structure that r²SCAN relaxed in our DFT code, in a cell that a learned potential had quenched. A defect's structure is a minimum from a search about one site. It needn't be the lowest there, nor its charge the stable one. The cell has one defect for about 100 O, and a uniform background cancels any charge. Its O are matched to the perfect film's by the least movement, which also names any vacant site, and a distance from the defect is from the nearest of that site and its H. r²SCAN and LAK are meta-GGAs, and HSE06 is a screened hybrid. A shift is a core electron's binding energy, as XPS sees it, less its element's mean in the perfect cell. An initial-state shift has no hole, and is that of the depth of r²SCAN's 1s level, for the metals too. A shift with the hole comes from the cost in total energy of taking an electron from one atom's O 1s, In 3d, Ga 2p or Zn 2p shell and out of the cell, while the valence electrons relax, without spin, and the atoms and the other core electrons are held. That cost less the 1s level's depth is set against its mean over eight O, or two atoms of that metal, drawn at random from the perfect cell, and the difference is added to the initial-state shift. A defect's cell is aligned with the perfect one on the levels of the half of the atoms that lie furthest from the defect. The atoms described are any hydroxyl's O, the nearest metal to any H on metal and, where electrons are trapped, the nearby metal or pair of metals whose spheres gain most s electrons in r²SCAN. Beside an H, those must also match the metals that hold the electrons in our DFT code. If that leaves no O or no metal, the most changed one is added, which is that within 4 Å whose 1s level the defect moves most, up or down. In, Ga and Zn count as bonded to O within 2.65, 2.35 and 2.5 Å, and to H within 2.45, 2.2 and 2.25, and H to O within 1.3. An initial-state shift can have the wrong sign beside a defect: in our first 450 or so defects, r²SCAN's hole added 0.4 to 1.0 eV at a hydroxyl, and took 0.3 to 1.0 eV from a metal with trapped electrons, 0.2 ± 0.1 from a hydride's metal and 0.1 ± 0.2 from an O beside a vacancy. Beside a charged defect that was alone, with no free carriers, the shifts would be roughly 0.2 eV higher for each positive charge and lower for each negative one, which can be 100% of them, and that isn't added. The few drawn atoms leave the zero of the shifts with a hole unsure by about 0.04 eV, or 8% of a shift of 0.5 eV. In five defects' cells, a cutoff of 600 eV or four k-points moved r²SCAN's shifts by at most 0.01 eV, or 2% of their mean size. Between gases, such shifts were within about 5% of those of PySCF with all electrons, though each metal had only two or three gases. No larger cell was tried, and no second code has repeated a film. Against hydroxyls' measured O 1s shifts in eight crystalline hydroxides and oxyhydroxides, r²SCAN's were 14% (0.16 eV) off on average, mostly too small, which passes our bar of 25%. LAK's and HSE06's were 12% off. In amorphous InGaZnO₄, ZnGa₂O₄ and ZnAl₂O₄, seven separations of O 1s from a metal's line, less the same in that metal's own oxide, were 92% (0.23 eV) off in r²SCAN, which misses that bar, though the sources themselves scatter by 0.1 to 0.3 eV. The shifts of metal–metal bonds in GaSe and InSe had the right sign and were 33% too small, but are too few for a test. No shift at a vacancy or a hydride was checked."], "members": [{"member": "cell 2, site 126, In 11 (4 O and 1 H)", "r²SCAN": 0.15, "LAK": 0.12, "HSE06": 0.14}, {"member": "cell 2, site 126, In 16 (5 O and 1 H)", "r²SCAN": 0.34, "LAK": 0.36, "HSE06": 0.34}, {"member": "cell 3, site 150, In 17 (5 O and 2 H)", "note": "Its form leaves a lasting rearrangement of the film.", "r²SCAN": -0.15, "LAK": -0.12, "HSE06": -0.2}], "agreement": {"margin": 0.05, "all methods": {"on_each_member's_sign": {"agree": 3, "disagree": 0}, "on_each_pair's_order": {"agree": 3, "disagree": 0}}, "LAK against r²SCAN": {"on_each_member's_sign": {"agree": 3, "disagree": 0}, "on_each_pair's_order": {"agree": 3, "disagree": 0}, "mean_difference": 0.00667, "mean_absolute_difference_as_percent_of_the_mean_size": 12.5, "mean_absolute_difference_in_changes_between_members_as_percent_of_their_mean_size": 12.2}, "HSE06 against r²SCAN": {"on_each_member's_sign": {"agree": 3, "disagree": 0}, "on_each_pair's_order": {"agree": 3, "disagree": 0}, "mean_difference": -0.02, "mean_absolute_difference_as_percent_of_the_mean_size": 9.4, "mean_absolute_difference_in_changes_between_members_as_percent_of_their_mean_size": 10.2}}}, {"quantity": "the Zn 2p shift of the nearest metal to an H on metal at charge +2, with the hole, in eV", "methods_and_checks": ["Plane-wave PAW DFT in VASP 6.6.1, with the potentials In_d, Ga_d_GW, Zn, O and H, at 450 eV, in a periodic amorphous cell of about 72 metal atoms, made self-consistent at the one k-point (¼, ¼, ¼). Each run begins with a rough one in PBEsol, which in a charged cell gives a BRMIX warning, as it starts from neutral atoms. Every run is a single point at a structure that r²SCAN relaxed in our DFT code, in a cell that a learned potential had quenched. A defect's structure is a minimum from a search about one site. It needn't be the lowest there, nor its charge the stable one. The cell has one defect for about 100 O, and a uniform background cancels any charge. Its O are matched to the perfect film's by the least movement, which also names any vacant site, and a distance from the defect is from the nearest of that site and its H. r²SCAN and LAK are meta-GGAs, and HSE06 is a screened hybrid. A shift is a core electron's binding energy, as XPS sees it, less its element's mean in the perfect cell. An initial-state shift has no hole, and is that of the depth of r²SCAN's 1s level, for the metals too. A shift with the hole comes from the cost in total energy of taking an electron from one atom's O 1s, In 3d, Ga 2p or Zn 2p shell and out of the cell, while the valence electrons relax, without spin, and the atoms and the other core electrons are held. That cost less the 1s level's depth is set against its mean over eight O, or two atoms of that metal, drawn at random from the perfect cell, and the difference is added to the initial-state shift. A defect's cell is aligned with the perfect one on the levels of the half of the atoms that lie furthest from the defect. The atoms described are any hydroxyl's O, the nearest metal to any H on metal and, where electrons are trapped, the nearby metal or pair of metals whose spheres gain most s electrons in r²SCAN. Beside an H, those must also match the metals that hold the electrons in our DFT code. If that leaves no O or no metal, the most changed one is added, which is that within 4 Å whose 1s level the defect moves most, up or down. In, Ga and Zn count as bonded to O within 2.65, 2.35 and 2.5 Å, and to H within 2.45, 2.2 and 2.25, and H to O within 1.3. An initial-state shift can have the wrong sign beside a defect: in our first 450 or so defects, r²SCAN's hole added 0.4 to 1.0 eV at a hydroxyl, and took 0.3 to 1.0 eV from a metal with trapped electrons, 0.2 ± 0.1 from a hydride's metal and 0.1 ± 0.2 from an O beside a vacancy. Beside a charged defect that was alone, with no free carriers, the shifts would be roughly 0.2 eV higher for each positive charge and lower for each negative one, which can be 100% of them, and that isn't added. The few drawn atoms leave the zero of the shifts with a hole unsure by about 0.04 eV, or 8% of a shift of 0.5 eV. In five defects' cells, a cutoff of 600 eV or four k-points moved r²SCAN's shifts by at most 0.01 eV, or 2% of their mean size. Between gases, such shifts were within about 5% of those of PySCF with all electrons, though each metal had only two or three gases. No larger cell was tried, and no second code has repeated a film. Against hydroxyls' measured O 1s shifts in eight crystalline hydroxides and oxyhydroxides, r²SCAN's were 14% (0.16 eV) off on average, mostly too small, which passes our bar of 25%. LAK's and HSE06's were 12% off. In amorphous InGaZnO₄, ZnGa₂O₄ and ZnAl₂O₄, seven separations of O 1s from a metal's line, less the same in that metal's own oxide, were 92% (0.23 eV) off in r²SCAN, which misses that bar, though the sources themselves scatter by 0.1 to 0.3 eV. The shifts of metal–metal bonds in GaSe and InSe had the right sign and were 33% too small, but are too few for a test. No shift at a vacancy or a hydride was checked."], "members": [{"member": "cell 3, site 150, Zn 71 (3 O and 1 H)", "note": "Its form leaves a lasting rearrangement of the film.", "r²SCAN": 0.3, "LAK": 0.3, "HSE06": 0.31}, {"member": "cell 4, site 90, Zn 67 (3 O and 1 H)", "r²SCAN": 0.4, "LAK": 0.38, "HSE06": 0.41}, {"member": "cell 5, site 157, Zn 68 (3 O and 1 H)", "r²SCAN": 0.19, "LAK": 0.13, "HSE06": 0.18}], "agreement": {"margin": 0.05, "all methods": {"on_each_member's_sign": {"agree": 3, "disagree": 0}, "on_each_pair's_order": {"agree": 3, "disagree": 0}}, "LAK against r²SCAN": {"on_each_member's_sign": {"agree": 3, "disagree": 0}, "on_each_pair's_order": {"agree": 3, "disagree": 0}, "mean_difference": -0.0267, "mean_absolute_difference_as_percent_of_the_mean_size": 9.0, "mean_absolute_difference_in_changes_between_members_as_percent_of_their_mean_size": 28.6}, "HSE06 against r²SCAN": {"on_each_member's_sign": {"agree": 3, "disagree": 0}, "on_each_pair's_order": {"agree": 3, "disagree": 0}, "mean_difference": 0.00333, "mean_absolute_difference_as_percent_of_the_mean_size": 3.4, "mean_absolute_difference_in_changes_between_members_as_percent_of_their_mean_size": 9.5}}}, {"quantity": "the Zn 2p shift of the nearest metal to an H on metal at charge 0, with the hole, in eV", "methods_and_checks": ["Plane-wave PAW DFT in VASP 6.6.1, with the potentials In_d, Ga_d_GW, Zn, O and H, at 450 eV, in a periodic amorphous cell of about 72 metal atoms, made self-consistent at the one k-point (¼, ¼, ¼). Each run begins with a rough one in PBEsol, which in a charged cell gives a BRMIX warning, as it starts from neutral atoms. Every run is a single point at a structure that r²SCAN relaxed in our DFT code, in a cell that a learned potential had quenched. A defect's structure is a minimum from a search about one site. It needn't be the lowest there, nor its charge the stable one. The cell has one defect for about 100 O, and a uniform background cancels any charge. Its O are matched to the perfect film's by the least movement, which also names any vacant site, and a distance from the defect is from the nearest of that site and its H. r²SCAN and LAK are meta-GGAs, and HSE06 is a screened hybrid. A shift is a core electron's binding energy, as XPS sees it, less its element's mean in the perfect cell. An initial-state shift has no hole, and is that of the depth of r²SCAN's 1s level, for the metals too. A shift with the hole comes from the cost in total energy of taking an electron from one atom's O 1s, In 3d, Ga 2p or Zn 2p shell and out of the cell, while the valence electrons relax, without spin, and the atoms and the other core electrons are held. That cost less the 1s level's depth is set against its mean over eight O, or two atoms of that metal, drawn at random from the perfect cell, and the difference is added to the initial-state shift. A defect's cell is aligned with the perfect one on the levels of the half of the atoms that lie furthest from the defect. The atoms described are any hydroxyl's O, the nearest metal to any H on metal and, where electrons are trapped, the nearby metal or pair of metals whose spheres gain most s electrons in r²SCAN. Beside an H, those must also match the metals that hold the electrons in our DFT code. If that leaves no O or no metal, the most changed one is added, which is that within 4 Å whose 1s level the defect moves most, up or down. In, Ga and Zn count as bonded to O within 2.65, 2.35 and 2.5 Å, and to H within 2.45, 2.2 and 2.25, and H to O within 1.3. An initial-state shift can have the wrong sign beside a defect: in our first 450 or so defects, r²SCAN's hole added 0.4 to 1.0 eV at a hydroxyl, and took 0.3 to 1.0 eV from a metal with trapped electrons, 0.2 ± 0.1 from a hydride's metal and 0.1 ± 0.2 from an O beside a vacancy. Beside a charged defect that was alone, with no free carriers, the shifts would be roughly 0.2 eV higher for each positive charge and lower for each negative one, which can be 100% of them, and that isn't added. The few drawn atoms leave the zero of the shifts with a hole unsure by about 0.04 eV, or 8% of a shift of 0.5 eV. In five defects' cells, a cutoff of 600 eV or four k-points moved r²SCAN's shifts by at most 0.01 eV, or 2% of their mean size. Between gases, such shifts were within about 5% of those of PySCF with all electrons, though each metal had only two or three gases. No larger cell was tried, and no second code has repeated a film. Against hydroxyls' measured O 1s shifts in eight crystalline hydroxides and oxyhydroxides, r²SCAN's were 14% (0.16 eV) off on average, mostly too small, which passes our bar of 25%. LAK's and HSE06's were 12% off. In amorphous InGaZnO₄, ZnGa₂O₄ and ZnAl₂O₄, seven separations of O 1s from a metal's line, less the same in that metal's own oxide, were 92% (0.23 eV) off in r²SCAN, which misses that bar, though the sources themselves scatter by 0.1 to 0.3 eV. The shifts of metal–metal bonds in GaSe and InSe had the right sign and were 33% too small, but are too few for a test. No shift at a vacancy or a hydride was checked."], "members": [{"member": "cell 4, site 90, Zn 59 (2 O and 1 H)", "note": "Its form leaves a lasting rearrangement of the film.", "r²SCAN": 0.45, "LAK": 0.48, "HSE06": 0.44}, {"member": "cell 4, site 90, Zn 67 (3 O and 1 H)", "note": "Its form leaves a lasting rearrangement of the film.", "r²SCAN": 0.49, "LAK": 0.5, "HSE06": 0.47}, {"member": "cell 5, site 157, Zn 68 (3 O and 1 H)", "r²SCAN": -0.34, "LAK": -0.44, "HSE06": -0.36}, {"member": "cell 6, site 161, Zn 59 (3 O and 2 H)", "r²SCAN": -0.06, "LAK": -0.11, "HSE06": -0.06}], "agreement": {"margin": 0.05, "all methods": {"on_each_member's_sign": {"agree": 4, "disagree": 0}, "on_each_pair's_order": {"agree": 5, "disagree": 0, "too_close_to_tell": 1}}, "LAK against r²SCAN": {"on_each_member's_sign": {"agree": 4, "disagree": 0}, "on_each_pair's_order": {"agree": 5, "disagree": 0, "too_close_to_tell": 1}, "mean_difference": -0.0275, "mean_absolute_difference_as_percent_of_the_mean_size": 14.2, "mean_absolute_difference_in_changes_between_members_as_percent_of_their_mean_size": 15.0}, "HSE06 against r²SCAN": {"on_each_member's_sign": {"agree": 4, "disagree": 0}, "on_each_pair's_order": {"agree": 5, "disagree": 0, "too_close_to_tell": 1}, "mean_difference": -0.0125, "mean_absolute_difference_as_percent_of_the_mean_size": 3.7, "mean_absolute_difference_in_changes_between_members_as_percent_of_their_mean_size": 2.3}}}]}